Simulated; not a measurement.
{"formula": "Ca2NiIr2", "space_group": "Immm", "property": "relaxed structure and formation energy", "method": {"name": "r²SCAN", "program": "dft", "known_error": "On alloys and other crystals with few anions or none in our tests, it missed measured formation enthalpies by 0.05 eV per atom and volumes by 1.5% on average. Its competing phases and elements may have used any of our builds. Put on one zero, their energies agreed within 0.13 meV per atom in nine of ten, but about one magnetic run in fifty ended in another state."}, "notes": ["A learned potential took the relaxation's first steps, and DFT finished it. No distortion of lower symmetry was looked for, except any that an order of spins or orbitals brings, so the crystal may be unstable against one.", "The values with spin–orbit coupling rest on a further run, with no atom moved. All the others leave it out.", "The hull is built from a list of measured and predicted phases of these elements, in the same method. Most of those were relaxed by a learned potential and then loosely by DFT, which in a few left the potential's cell as it was.", "In our tests the cohesive energies of 22 transition metals missed by 0.4 eV per atom on average, and a compound carries its elements' errors in proportion.", "The states at the Fermi level are averaged over about 0.1 eV.", "The formation energy is relative to fcc Ca, ferromagnetic fcc Ni and fcc Ir.", "Our list of phases has no other structure of this formula, so none was compared."], "structure": {"cell": {"a": 4.386, "b": 4.96, "c": 9.051}, "sites": [["Ca", "4i", 0, 0, 0.3063], ["Ni", "2b", 0, 0.5, 0.5], ["Ir", "4g", 0, 0.2535, 0]], "relaxed_in": "r²SCAN", "before_relaxation": {"source": "a calculated one from the Alexandria database", "space_group": "Immm", "cell": {"a": 4.409, "b": 5.034, "c": 9.061}, "sites": [["Ca", "4i", 0, 0, 0.3062], ["Ni", "2b", 0, 0.5, 0.5], ["Ir", "4g", 0, 0.2537, 0]]}}, "values": {"formation_energy_eV_per_atom": -0.399, "energy_above_hull_meV_per_atom": 34, "cohesive_energy_eV_per_atom": 5.01, "band_gap_eV": 0.0, "states_at_fermi_level_per_eV_per_atom": 0.43, "unenhanced_sommerfeld_coefficient_mJ_per_K2_per_mol_of_atoms": 1.02, "density_g_per_cm3": 8.83, "volume_Å3_per_atom": 19.69, "magnetic_order": "none", "formation_energy_with_spin_orbit_eV_per_atom": -0.395, "band_gap_with_spin_orbit_eV": 0.0, "states_at_fermi_level_with_spin_orbit_per_eV_per_atom": 0.48, "dimensions_of_bonding": 3, "is_polar": false, "nearest_neighbours_Å": {"Ir–Ir": 2.45, "Ni–Ir": 2.53, "Ca–Ni": 3.04}, "neighbours": {"Ca": "4 Ni (2 at 3.04 and 2 at 3.53 Å), 6 Ir (2 at 3.04 and 4 at 3.06 Å) and 5 Ca (4 at 3.46 and 1 at 3.51 Å)", "Ni": "4 Ir at 2.53 Å and 8 Ca (4 at 3.04 and 4 at 3.53 Å) [distorted icosahedron]", "Ir": "2 Ir at 2.45 and 2.51 Å, 2 Ni at 2.53 Å and 6 Ca (2 at 3.04 and 4 at 3.06 Å)"}, "lowest_mixture_of_other_formulas": [{"formula": "CaNiIr", "space_group": "P4_122", "share_of_atoms": 0.6, "formation_energy_eV_per_atom": -0.416, "structure_is_from": "our own calculations"}, {"formula": "CaIr2", "space_group": "P6_3/mmc", "share_of_atoms": 0.225, "formation_energy_eV_per_atom": -0.545, "structure_is_by_analogy": true}, {"formula": "Ca5Ir2", "space_group": "C2/c", "share_of_atoms": 0.175, "formation_energy_eV_per_atom": -0.347, "structure_is_from": "Alexandria"}], "energy_above_that_mixture_meV_per_atom": 34}, "notes_on_the_results": {"notes": ["The relaxed crystal is itself among the listed phases, one from Alexandria.", "No lower state came from starting with parallel or opposed spins."]}, "run_times": {"relaxation_and_ground_state": ["The learned potential PET-OMat, first guess at the structure, which DFT may not use (5 atoms): 9 s on 4 vCPUs (AMD EPYC).", "r²SCAN single point, 8 runs: from 6 s (5 atoms, 384 k-points, light settings) to 25 s (10 atoms, 160 k-points, spin-polarised, light settings) on 4 vCPUs (AMD EPYC), summing to 95 s.", "r²SCAN single point, 3 runs (10 atoms, 192 k-points, spin-polarised, light settings): 10 to 13 s each on 16 vCPUs (AMD EPYC), summing to 36 s.", "r²SCAN relaxation (5 atoms, 432 k-points, 6 steps): 16 s on 4 vCPUs (AMD EPYC).", "r²SCAN single point with band energies (5 atoms, 576 k-points, bands at 348 k-points): 14 s on 4 vCPUs (AMD EPYC).", "r²SCAN single point with density of states (5 atoms, 245 k-points, 1,960-point k-mesh for the density of states): 15 s on 4 vCPUs (AMD EPYC).", "r²SCAN+SOC single point with density of states (5 atoms, 245 k-points, 1,960-point k-mesh for the density of states): 21 s on 16 vCPUs (AMD EPYC).", "Together these used 25 vCPU-minutes."]}}